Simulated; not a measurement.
{"formula": "Y8C3Te2", "space_group": "P-1", "property": "relaxed structure and formation energy", "method": {"name": "r²SCAN", "program": "dft", "known_error": "On alloys and other crystals with few anions or none in our tests, it missed measured formation enthalpies by 0.05 eV per atom and volumes by 1.5% on average. Its competing phases and elements may have used any of our builds. Put on one zero, their energies agreed within 0.13 meV per atom in nine of ten, but about one magnetic run in fifty ended in another state."}, "notes": ["A learned potential took the relaxation's first steps, and DFT finished it. No distortion of lower symmetry was looked for, except any that an order of spins or orbitals brings, so the crystal may be unstable against one.", "The values with spin–orbit coupling rest on a further run, with no atom moved and the spins started along c. All the others leave it out.", "The hull is built from a list of measured and predicted phases of these elements, in the same method. Most of those were relaxed by a learned potential and then loosely by DFT, which in a few left the potential's cell as it was.", "In our tests the cohesive energies of 22 transition metals missed by 0.4 eV per atom on average, and a compound carries its elements' errors in proportion.", "The states at the Fermi level are averaged over about 0.1 eV.", "A label such as Y1 counts that element's sites, in the structure's order.", "The formation energy is relative to hcp Y (ferromagnetic in r²SCAN, unlike the real metal; the moments lower that metal by about 40 meV per Y atom), graphite and trigonal Te.", "Our list of phases has no other structure of this formula, so none was compared."], "caution": "Some of these results are doubtful; see the notes after them.", "values": {"formation_energy_eV_per_atom": -0.723, "energy_above_hull_meV_per_atom": 69, "cohesive_energy_eV_per_atom": 5.37, "band_gap_eV": 0.0, "states_at_fermi_level_per_eV_per_atom": 0.52, "unenhanced_sommerfeld_coefficient_mJ_per_K2_per_mol_of_atoms": 1.22, "density_g_per_cm3": 4.97, "volume_Å3_per_atom": 25.75, "magnetic_order": "antiferromagnetic", "kind_of_order_is_decided_in_this_method": false, "net_moment_μB_per_formula_unit": 0.0, "formation_energy_with_spin_orbit_eV_per_atom": -0.721, "band_gap_with_spin_orbit_eV": 0.0, "states_at_fermi_level_with_spin_orbit_per_eV_per_atom": 0.52, "dimensions_of_bonding": 3, "is_polar": false, "nearest_neighbours_Å": {"Y–C": 2.44, "Y–Te": 3.01}, "neighbours": {"Y1": "2 C at 2.46 and 2.51 Å (96° apart), 1 Te at 3.01 Å and 5 Y at 3.34 to 3.59 Å", "Y2": "2 C at 2.47 and 2.51 Å (99° apart), 2 Te at 3.06 and 3.11 Å and 6 Y at 3.32 to 3.61 Å", "Y3": "3 C (1 at 2.46, 1 at 2.53 and 1 at 2.58 Å), 2 Te at 3.08 and 3.21 Å and 5 Y at 3.32 to 3.62 Å", "Y4": "2 C at 2.44 and 2.50 Å (98° apart), 1 Te at 3.04 Å and 6 Y at 3.24 to 3.62 Å", "C1 and C2": "6 Y at 2.44 to 2.58 Å", "Te": "6 Y at 3.01 to 3.21 Å"}, "lowest_mixture_of_other_formulas": [{"formula": "Y3CTe", "space_group": "Cmcm", "share_of_atoms": 0.769, "formation_energy_eV_per_atom": -0.905, "structure_is_by_analogy": true}, {"formula": "Y2C", "space_group": "R-3m", "share_of_atoms": 0.231, "formation_energy_eV_per_atom": -0.418, "structure_is_from": "the Materials Project"}], "energy_above_that_mixture_meV_per_atom": 69}, "structure": {"cell": {"a": 6.535, "b": 7.295, "c": 7.373, "alpha": 104.38, "beta": 91.88, "gamma": 99.54}, "sites": [["Y", "2i", 0.1247, 0.8244, 0.6987], ["Y", "2i", 0.1517, 0.806, 0.1814], ["Y", "2i", 0.3673, 0.1914, 0.0464], ["Y", "2i", 0.4078, 0.1977, 0.5385], ["C", "1a", 0, 0, 0], ["C", "2i", 0.4831, 0.0072, 0.7541], ["Te", "2i", 0.2397, 0.4951, 0.8344]], "relaxed_in": "r²SCAN", "before_relaxation": {"source": "a calculated one from the Alexandria database", "space_group": "C2/m", "cell": {"a": 14.877, "b": 7.337, "c": 6.473, "beta": 106.05}, "sites": [["Y", "4i", 0.0906, 0, 0.39], ["Y", "4i", 0.4082, 0, 0.5872], ["Y", "8j", 0.0925, 0.2426, 0.8854], ["C", "2a", 0, 0, 0], ["C", "4h", 0, 0.2485, 0.5], ["Te", "4i", 0.2527, 0, 0.8124]]}}, "notes_on_the_results": {"notes": ["Its moments are too faint for the states to be ranked, so the kind of order isn't decided.", "The crystal's relaxation began in space group C2/m with 13 atoms in the primitive cell, and didn't keep that symmetry.", "Through its 2 to 3 C and 1 to 2 Te, each Y shares edges with 2 to 8 Y, and corners with 9 to 11 Y (Y–C/Te–Y 88 to 180°).", "DFT often gives a metal weak moments that the real one lacks, so this one's may not be real."]}, "run_times": {"relaxation_and_ground_state": ["The learned potential PET-MAD, first guess at the structure, which DFT may not use (13 atoms): 13 s on 4 vCPUs (Intel Xeon).", "r²SCAN single point (13 atoms, 30 k-points, spin-polarised): 32 s on 4 vCPUs (Intel Xeon).", "r²SCAN single point, 35 runs: from 8 s (13 atoms, 144 k-points, spin-polarised, light settings) to 3.0 min (26 atoms, 72 k-points, spin-polarised, light settings) on 16 vCPUs, summing to 32 min.", "r²SCAN relaxation, 5 runs (spin-polarised): from 18 s (13 atoms, 120 k-points, 6 steps) to 5.8 min (26 atoms, 72 k-points, 11 steps) on 16 vCPUs, summing to 9.8 min.", "r²SCAN single point with band energies (26 atoms, 192 k-points, bands at 208 k-points, spin-polarised): 3.6 min on 16 vCPUs (Intel Xeon).", "r²SCAN single point with density of states (26 atoms, 32 k-points, 256-point k-mesh for the density of states, spin-polarised): 44 s on 16 vCPUs (AMD EPYC).", "r²SCAN+SOC single point with density of states (26 atoms, 32 k-points, 256-point k-mesh for the density of states): 8.8 min on 16 vCPUs (Intel Xeon).", "Together these used 15 vCPU-hours."]}}